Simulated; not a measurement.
{"formula": "Rh6CuGa5", "space_group": "Cmmm", "property": "plasma frequency and Fermi velocity", "method": {"name": "r²SCAN", "program": "The DFT code and BoltzTraP2 26.3.1", "known_error": "In our tests on 28 metals, its plasma frequencies missed the measured ones by 13% in the median and were mostly too high, most of all in the magnets Fe and FeSn, at 1.7 and 2.6 times the measured."}, "notes": ["BoltzTraP2 interpolated the bands from 228 irreducible k-points. The sums over the Fermi surface are at 300 K, without spin–orbit coupling. The plasma frequency is Drude's, unscreened. All electrons are taken to have one mean free path λ, which isn't calculated. Correlations that make electrons heavier are left out."], "structure": {"cell": {"a": 4.221, "b": 12.68, "c": 5.982}, "sites": [["Rh", "4k", 0, 0, 0.2564], ["Rh", "8n", 0, 0.331, 0.2499], ["Cu", "2b", 0.5, 0, 0], ["Ga", "2c", 0.5, 0, 0.5], ["Ga", "4i", 0, 0.1605, 0], ["Ga", "4j", 0, 0.1672, 0.5]], "relaxed_in": "r²SCAN", "starting_structure": "a calculated one from the Alexandria database"}, "values": {"plasma_frequency_eV": 4.36, "rms_fermi_velocity_1e5_m_per_s": 6.12, "resistivity_times_mean_free_path_1e-16_ohm_m2": 18.9, "lowest_plasma_frequency_eV": 4.18, "highest_plasma_frequency_eV": 4.45, "resistivity_times_mean_free_path_along_best_axis_1e-16_ohm_m2": 18.1, "resistivity_times_mean_free_path_along_worst_axis_1e-16_ohm_m2": 20.6}, "ground_state": {"method": "r²SCAN", "program": "dft", "energy_above_hull_meV_per_atom": 0, "magnetic_order": "none"}, "notes_on_the_results": {"notes": ["The plasma frequency is 4.45 eV along c, 4.45 along a and 4.18 along b, with a root mean square of 4.36. On their own k-mesh, these sums have 0.26 states per eV and atom at the Fermi level.", "The resistivity times λ is 18.1 × 10⁻¹⁶ Ω m² along c, 18.3 along a and 20.6 along b, with a harmonic mean of 18.9."]}, "run_times": {"this_property": ["r²SCAN single point with band energies, 3 runs (12 atoms, 320 k-points): from 10 s (bands at 99 k-points) to 21 s (bands at 320 k-points) on 16 vCPUs (AMD EPYC), summing to 48 s.", "BoltzTraP2, band interpolation and Boltzmann transport, 2 runs (12 atoms, 6 bands): 6 s (228 irreducible k-points) and 8 s (99 irreducible k-points) on 4 vCPUs (AMD EPYC).", "Together these used 14 vCPU-minutes."]}}